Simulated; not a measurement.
{"formula": "Cs2S3", "space_group": "Cmc2_1", "property": "large polarons", "method": {"name": "r²SCAN+rVV10, by Fröhlich's model and Feynman's solution of it, from the band masses, the Born charges and the vibrations at Γ, with the response to a field in r²SCAN", "program": "dft", "known_error": "In our tests on six simple semiconductors and halides, the electrons' coupling lay within 20% of the value that follows from measurements in five (listed by Devreese, arXiv:cond-mat/0004497) and was half of it in CuCl (whose measured phonon we took from memory), and holes, edges of d or f bands and compounds of Pb, Bi or Po weren't tested."}, "notes": ["Masses are in electron masses, at the polar phonons' energy from each band edge, and α is the Fröhlich coupling. The model leaves out short-range forces, which can trap a carrier whatever its α.", "Here k is in the reciprocal vectors of the cell that is given.", "The remaining notes are on the crystal's structure and ground state.", "The gap in r²SCAN+rVV10 is typically 20 to 30% too narrow, by our tests."], "values": {"electron_frohlich_coupling": 3.21, "electron_polaron_binding_meV": 55, "electron_polaron_mass_m_e": 1.6, "hole_frohlich_coupling": 6.84, "hole_polaron_binding_meV": null, "hole_polaron_mass_m_e": null, "mean_longitudinal_polar_phonon_meV": 16}, "structure": {"cell": {"a": 7.619, "b": 11.006, "c": 7.957}, "sites": [["Cs", "4a", 0, 0.0704, 0], ["Cs", "4a", 0, 0.3983, 0.7738], ["S", "4a", 0, 0.2938, 0.3053], ["S", "8b", 0.2204, 0.3346, 0.1599]], "relaxed_in": "r²SCAN+rVV10", "starting_structure": "a measured one from the Crystallography Open Database"}, "ground_state": {"method": "r²SCAN+rVV10", "program": "dft", "energy_above_hull_meV_per_atom": 0, "magnetic_order": "none"}, "notes_on_the_results": {"notes": ["ε∞ is 3.70 and ε₀ is 6.87, and 1/ε∞ − 1/ε₀, as a mean over directions, is 0.124. The longitudinal polar modes that screen most lie between 9 and 21 meV.", "Electrons, at the zone-boundary point k = (0, 1, 0): the conductivity mass is 0.65, and α uses ⟨√m⟩² = 0.77. Summed over the polar modes, α is 3.21, and with a mean phonon of 16 meV the length √(ħ/2mω) is 17.4 Å. The polaron is bound by 55.0 meV, and its mass is 1.6. With the band's anisotropy, the coupling is taken to add to the polaron's mass as α = 3.94 would in a round band. By direction and band, the masses run from about 0.36 to 2.8 or more, so one mass stands for them only roughly.", "Holes, at a point near k = (0.64, 0, 0): the conductivity mass is 3.3, and α uses ⟨√m⟩² = 3.4. Summed over the polar modes, α is 6.84, and with a mean phonon of 16 meV the length √(ħ/2mω) is 8.3 Å. The polaron is bound by 128 meV, and its mass is 54. The polaron's binding and mass count as no value, since so strongly coupled a carrier may well trap itself and hop, which a large polaron's model doesn't describe. Another valley at a point near k = (0, 0, 0.42), 0.09 eV further from the gap, is left out."]}, "run_times": {"this_property": ["r²SCAN+rVV10 finite-difference Γ-point phonons with their ground state (10 atoms, 48 k-points): 1.7 min on 4 vCPUs (AMD EPYC 9R45).", "r²SCAN DFPT permittivity and Born charges with their ground state (10 atoms, 48 k-points, further k-points of its own for the field's response): 23 s on 16 vCPUs (AMD EPYC).", "r²SCAN+rVV10 single point with band energies, 2 runs (10 atoms, 36 k-points): 7 s (bands at 56 k-points) and 8 s (bands at 99 k-points) on 16 vCPUs (AMD EPYC).", "r²SCAN+rVV10 single point with band energies, 4 runs (10 atoms, 36 k-points): from 7 s (bands at 1 k-point) to 10 s (bands at 16 k-points) on 4 vCPUs (AMD EPYC), summing to 34 s.", "Together these used 19 vCPU-minutes."]}}